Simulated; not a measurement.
{"formula": "Hf2Zr", "space_group": "I4/mmm", "property": "relaxed structure and formation energy", "method": {"name": "r²SCAN", "program": "dft", "known_error": "On alloys and other crystals with few anions or none in our tests, it missed measured formation enthalpies by 0.05 eV per atom and volumes by 1.5% on average. Its competing phases and elements may have used any of our builds. Put on one zero, their energies agreed within 0.13 meV per atom in nine of ten, but about one magnetic run in fifty ended in another state."}, "notes": ["A learned potential took the relaxation's first steps, and DFT finished it. No distortion of lower symmetry was looked for, except any that an order of spins or orbitals brings, so the crystal may be unstable against one.", "The values with spin–orbit coupling rest on a further run, with no atom moved. All the others leave it out.", "The hull is built from a list of measured and predicted phases of these elements, in the same method. Most of those were relaxed by a learned potential and then loosely by DFT, which in a few left the potential's cell as it was.", "In our tests the cohesive energies of 22 transition metals missed by 0.4 eV per atom on average, and a compound carries its elements' errors in proportion.", "The states at the Fermi level are averaged over about 0.1 eV.", "The formation energy is relative to hcp Hf and ω-Zr (lower in r²SCAN than its usual form)."], "values": {"formation_energy_eV_per_atom": 0.078, "energy_above_hull_meV_per_atom": 93, "cohesive_energy_eV_per_atom": 6.06, "band_gap_eV": 0.0, "states_at_fermi_level_per_eV_per_atom": 1.37, "unenhanced_sommerfeld_coefficient_mJ_per_K2_per_mol_of_atoms": 3.23, "density_g_per_cm3": 10.91, "volume_Å3_per_atom": 22.74, "magnetic_order": "none", "formation_energy_with_spin_orbit_eV_per_atom": 0.074, "band_gap_with_spin_orbit_eV": 0.0, "states_at_fermi_level_with_spin_orbit_per_eV_per_atom": 1.37, "dimensions_of_bonding": 3, "is_polar": false, "nearest_neighbours_Å": {"Hf–Hf": 3.13, "Zr–Zr": 3.17}, "neighbours": {"Hf": "8 Hf (4 at 3.13 and 4 at 3.17 Å) and 4 Zr at 3.21 Å [cuboctahedron]", "Zr": "4 Zr at 3.17 Å and 8 Hf at 3.21 Å [cuboctahedron]"}, "lowest_mixture_of_other_formulas": [{"formula": "HfZr2", "space_group": "P6/mmm", "share_of_atoms": 0.5, "formation_energy_eV_per_atom": -0.03, "structure_is_from": "OQMD"}, {"formula": "Hf", "share_of_atoms": 0.5}], "energy_above_that_mixture_meV_per_atom": 93}, "structure": {"cell": {"a": 3.173, "c": 13.548}, "sites": [["Hf", "4e", 0, 0, 0.3303], ["Zr", "2a", 0, 0, 0]], "relaxed_in": "r²SCAN", "before_relaxation": {"source": "a calculated one from the Alexandria database", "space_group": "I4/mmm", "cell": {"a": 3.173, "c": 13.535}, "sites": [["Hf", "4e", 0, 0, 0.3302], ["Zr", "2a", 0, 0, 0]]}}, "notes_on_the_results": {"notes": ["Another structure of this formula, one from Alexandria in space group Cmcm, lies 74 meV per atom below the crystal. That structure has a formation energy of 0.004 eV per atom and 22.7 Å³ per atom, and is listed with 6 atoms in its primitive cell. On its own mesh of k-points, that structure's gap is zero in r²SCAN.", "No lower state came from starting with parallel or opposed spins."]}, "run_times": {"relaxation_and_ground_state": ["The learned potential PET-MAD, first guess at the structure, which DFT may not use (3 atoms): 13 s on 4 vCPUs (Intel Xeon).", "r²SCAN single point, 14 runs: from 5 s (3 atoms, 512 k-points, light settings) to 31 s (6 atoms, 288 k-points, spin-polarised, light settings) on 4 vCPUs (Intel Xeon), summing to 3.0 min.", "r²SCAN relaxation (3 atoms, 512 k-points, 4 steps): 12 s on 4 vCPUs (Intel Xeon).", "r²SCAN relaxation (3 atoms, 3,087 k-points, 6 steps): 11 s on 16 vCPUs (Intel Xeon).", "r²SCAN single point with band energies (3 atoms, 576 k-points, bands at 283 k-points): 10 s on 4 vCPUs (Intel Xeon).", "r²SCAN single point with density of states (3 atoms, 1,944 k-points): 15 s on 4 vCPUs (Intel Xeon).", "r²SCAN+SOC single point with density of states (3 atoms, 1,944 k-points): 18 s on 16 vCPUs (Intel Xeon).", "Together these used 23 vCPU-minutes."]}}